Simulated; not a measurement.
{"formula": "Pt(SO4)2", "space_group": "P2_1/c", "property": "magnetic ground state among collinear orders", "method": {"name": "r²SCAN+rVV10", "program": "dft", "known_error": "On insulators without a U in our tests, it told rightly whether a magnet has a net moment or is an antiferromagnet in 124 of 135, missed measured ordered moments by 0.4 μB on average, and gave an order to 9 of 22 that really have none. Its competing phases and elements may have used any of our builds. Put on one zero, their energies agreed within 0.13 meV per atom in nine of ten, but about one magnetic run in fifty ended in another state."}, "notes": ["The moments are spins alone, and a site's is that within a sphere whose radius is about 0.4 of its atom's shortest bond.", "A label such as O1 counts that element's sites, in the structure's order.", "The values with spin–orbit coupling rest on a further run, with no atom moved and the spins started along c. All the others leave it out.", "A real form can lie above another if it is made at high pressure or temperature. DFT can also misrank two forms, as r²SCAN puts rutile above anatase, and hcp Co above bcc."], "caution": "Some of these results are doubtful; see the notes after them.", "values": {"magnetic_order": "ferromagnetic", "kind_of_order_is_decided_in_this_method": false, "net_moment_μB_per_formula_unit": 1.0, "magnetisation_T": 0.081, "site_moments_μB": {"Pt": 0.21, "O1": 0.03, "O2": 0.09, "O3": 0.06, "O4": 0.18, "O6": 0.05, "O8": 0.15}, "with_spin_orbit": {"sizes_of_spin_moments_μB": {"Pt": 0.18, "O": {"from": 0.01, "to": 0.17}}, "net_spin_moment_μB_per_formula_unit": 0.92}, "without_it_on_the_same_k_points": {"sizes_of_spin_moments_μB": {"Pt": 0.21, "O": {"from": 0.01, "to": 0.18}}, "net_spin_moment_μB_per_formula_unit": 1.0}, "list_of_orders": [{"order": "parallel spins", "energy_meV_per_magnetic_atom": 0}, {"order": "spins opposed in none of the Pt–Pt pairs at 2.49 Å, none at 4.66 Å and all at 7.70 Å", "energy_meV_per_magnetic_atom": 0.3}, {"order": "spins opposed in none of the Pt–Pt pairs at 2.49 Å, half at 4.66 Å and none at 7.70 Å", "energy_meV_per_magnetic_atom": 1.8}, {"order": "spins opposed in none of the Pt–Pt pairs at 2.49 Å, half at 4.66 Å and all at 7.70 Å", "energy_meV_per_magnetic_atom": 1.9}, {"order": "spins opposed in all of the Pt–Pt pairs at 2.49 Å, half at 4.66 Å and all at 7.70 Å", "energy_meV_per_magnetic_atom": 2.5}]}, "structure": {"cell": {"a": 8.933, "b": 7.949, "c": 9.212, "beta": 119.02}, "sites": [["Pt", "4e", 0.0398, 0.0533, 0.141], ["S", "4e", 0.2215, 0.2326, 0.9719], ["S", "4e", 0.2738, 0.7302, 0.6349], ["O", "4e", 0.0912, 0.1329, 0.3861], ["O", "4e", 0.1156, 0.744, 0.4578], ["O", "4e", 0.1493, 0.0759, 0.8592], ["O", "4e", 0.2087, 0.6284, 0.7399], ["O", "4e", 0.2222, 0.1957, 0.1347], ["O", "4e", 0.3144, 0.604, 0.1995], ["O", "4e", 0.3881, 0.2312, 0.4998], ["O", "4e", 0.4016, 0.6264, 0.6279]], "relaxed_in": "r²SCAN+rVV10", "starting_structure": "a calculated one from the Materials Project"}, "ground_state": {"method": "r²SCAN+rVV10", "program": "dft", "energy_above_hull_meV_per_atom": 55}, "notes_on_the_results": {"notes": ["By their coarse meshes of k-points, the list's energies can be several meV off.", "The crystal lies 55 meV per atom above another structure of this formula, one from OQMD in space group C2/m.", "The magnetic order is undecided, since the lowest states are too close to rank with confidence. One of them has opposed spins and no net moment, and the values are for another.", "This is the lowest state found from 15 collinear starts. The list's distances and energies, per Pt, are from rougher runs with fewer k-points, on the structure relaxed from parallel spins. In the rougher runs, an opposed order at +3.6 meV per Pt has a gap in r²SCAN+rVV10 that is 0.10 eV wider than parallel spins'. The list leaves out further states, from +2.5 up.", "The ground state's band edges weren't searched for again with spin–orbit coupling, so its gap with that may be too wide.", "In r²SCAN+rVV10, a gap as narrow as this crystal's is often half the real one, or less."]}}